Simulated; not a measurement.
{"formula": "Y2Ru2Zn15", "space_group": "R-3m", "property": "Bader charges", "method": {"name": "r²SCAN, with Bader's analysis of the density", "program": "our DFT code", "known_error": "In our tests on over 100 crystals, our DFT code's and VASP's mean charges of an element differed by 0.01 e in the median, and by about 0.3 e at most, in perchlorates, where our DFT code's match a calculation with all the electrons."}, "notes": ["Sites are numbered by element in the order of the structure's list, and are given only where an element's atoms differ by 0.05 e or more.", "A Bader charge is not an oxidation state: in a salt it's usually smaller, and in an alloy it also counts how the atoms share the space.", "Our own script averages the atoms' charges, and gives any maximum of the density on a bond between two like atoms of a non-metal or metalloid to those atoms.", "Electrons between the atoms, as in an electride, count as an atom's unless the density has a maximum there."], "values": {"mean_charges_e": {"Y": 1.66, "Ru": -0.62, "Zn": -0.14}, "charges_of_unlike_sites_e": {"Zn1": -0.06, "Zn2": -0.14, "Zn3": -0.18}, "mean_basin_volumes_Å3": {"Y": 16.3, "Ru": 18.3, "Zn": 14.8}}, "structure": {"cell": {"a": 8.876, "c": 12.792}, "sites": [["Y", "6c", 0, 0, 0.3331], ["Ru", "6c", 0, 0, 0.0996], ["Zn", "9d", 0.5, 0, 0.5], ["Zn", "18f", 0.2865, 0, 0], ["Zn", "18h", 0.1665, 0.8335, 0.4844]], "relaxed_in": "r²SCAN", "starting_structure": "a calculated one from the Alexandria database"}, "ground_state": {"method": "r²SCAN", "program": "our DFT code", "energy_above_hull_meV_per_atom": 21, "magnetic_order": "none"}, "run_times": {"this_property": ["Our DFT code, r²SCAN single point with Bader charges (19 atoms, 400 k-points): 27 s on 16 vCPUs (Intel Xeon)."]}}